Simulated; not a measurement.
{"step": "TaH(NH3)Cp2* → TaHCp2* + NH3*", "abbreviations": {"Cp": "cyclopentadienyl, C5H5"}, "face": "ε-TaN(10-11)", "about": "Part of a network of reactions for the thermal atomic layer deposition of TaN on itself. The slab was cut from the crystal at rev-vdW-DF2's lattice (a = 5.210, c = 2.913 Å), and is 9.2 Å thick, with its lowest 58% of atoms held and N outermost. In rev-vdW-DF2 it had the lowest surface energy of 12 endings with the film's own formula, of 4 low-index faces that aren't polar, each in its smallest cell. In rev-vdW-DF2's tests of this slab with Cl, CO and an adatom, a finer k-mesh than the energies' moved an energy of adsorption by up to 0.02 eV (0.7%), a wider cell (where the site was the same) by 0.006 eV (0.3%), and more held layers by 0.03 eV (1.1%), where the percentages are of those energies' mean size. Vibrations are taken on a rigid slab, so by the reduced mass the stretch of a bond to one of its N, other than H's, can be a quarter or more too low. The film is taken to be this form of the crystal, though it may grow in another, or be amorphous.", "method": "Plane-wave PAW DFT in our DFT code. rev-vdW-DF2 made the structures and vibrations, from starts that learned potentials proposed, and r²SCAN+rVV10, optB88-vdW and RPBE are single points on those structures. optB88-vdW is close kin to rev-vdW-DF2, so their agreement shows little, and RPBE has no dispersion, so it binds large fragments too weakly. A star marks what is adsorbed. Each fragment is alone in its cell on a clean face, where a film that grows is crowded and rough. Energies are electronic, with no zero-point energy unless they say so. The slab is Ta84N84, with its lowest 98 atoms held, in a cell of 1.96 nm² by 27.5 Å, with a dipole correction. Its k-mesh is 2×2 shifted for structures and 2×2 shifted for energies, which are extrapolated from a Gaussian smearing of 0.2 eV. Each energy had a search for lower electronic states. rev-vdW-DF2's also tested for a magnet, and the other methods have spin only where it found one. Wavenumbers are with the slab held still, so by the reduced mass the stretch of a bond to one of its atoms is too low, by up to about half where that atom is much the lighter. Reactants and products are each at their lowest found, and apart, from runs that aren't among those timed here. Atoms count as bonded within 1.22 times the sum of their covalent radii plus 0.1 Å, and hollows of different stacking aren't told apart.", "search": "The learned potential PET-MAD began 18 scans and 40 guesses with the bonds half made, and refined the lowest, which it also tried at 24 other places. Another learned potential climbed from 32 copies of the lowest tops. A second search began from a low pose of TaH(NH3)Cp2* that DFT had relaxed, and DFT also tried pulling that apart. DFT tried 2 of the lowest paths, and a lower one may exist. Moves between sites and conformers are taken to be faster than the step. One calculator jumped between all these structures, which is the likely cause of any warning on its trajectory's energy.", "known_errors": ["Against 15 barriers of small molecules on Ru, Rh, Ir and NiAl, derived from measurements (three are those of functionals that match molecular beams, one of them RPBE), the mean absolute error was 0.41 eV (46% of the mean size) in rev-vdW-DF2, 0.50 (55%) in r²SCAN+rVV10, 0.35 (39%) in optB88-vdW and 0.16 (18%) in RPBE. On average rev-vdW-DF2 put the 7 from the gas 0.56 eV (77%) too low, the 5 splittings on the surface 0.29 eV (31%) too low and the 3 recombinations 0.28 eV (22%) too high. In rev-vdW-DF2, 29 differences between them of over 0.2 eV (0.87 on average) were 58% off, and 86% had the right sign. So rev-vdW-DF2 missed our pass mark (0.2 eV and 25%, with differences under 50% off and 85% right in sign). RPBE met it. Trends between faces are barely tested. No measured case had a halogen, a precursor or a large ligand, or was on Mo or a silicide.", "In all 26 whole reactions that were checked against tabulated enthalpies (of metal halides, carbonyls and RuO₄), all four methods put the way from the gaseous precursor to the film too far uphill, by a mean 1.6 to 1.9 eV a molecule (47% to 57% of the mean size). Their spread doesn't show this error, and how it's shared among the steps is unknown.", "A random 162 steps were searched again on PET-MAD alone, about three times as hard and from another seed. In rev-vdW-DF2 its top was over 0.1 eV lower (about 14% of a typical barrier) in 24, and that much higher in 11. Only 10 of the lower ones were converged saddles that lead to the products, and those were at most 0.5 eV lower.", "As a test of the program alone, VASP made r²SCAN+rVV10 single points on the same structures for 1099 steps of smaller fragments without spin. Its barriers differed from our DFT code's by a mean 0.004 eV (0.6% of their mean size), and by at most 0.03."], "outcome": "The top is a saddle that was converged on DFT's forces, with a negative curvature along its mode. DFT relaxations from its two sides gave the structures before and after it. Those could stop at 0.05 eV/Å, so either may be a shelf and no true minimum.", "top_above_the_reactants_eV": {"rev-vdW-DF2": 0.96, "r²SCAN+rVV10": 1.06, "optB88-vdW": 0.7, "RPBE": 0.03, "range": "1.03 eV, 150% of their mean size (0.36 eV without RPBE)"}, "reaction_energy_eV": {"rev-vdW-DF2": -1.34, "r²SCAN+rVV10": -1.41, "optB88-vdW": -1.48, "RPBE": -1.97, "range": "0.63 eV, 41% of their mean size (0.14 eV without RPBE)", "signs": "agree"}, "rates": {"about": "By transition-state theory, at kT/h over the highest in free energy of the top and the two sides, with no tunnelling, diffusion or count of equivalent paths. Where two fragments meet, a constant is per site, and is to be multiplied by both coverages. The adsorbate's atoms vibrate harmonically on a rigid slab, with imaginary modes and those under 50 cm⁻¹ raised to that, which understates the entropy of what is loosely bound.", "°C": [200, 300, 400], "forward": {"rev-vdW-DF2_zero_point_change_to_the_top_eV": 0.09, "rev-vdW-DF2_prefactor_over_the_top_at_300_°C_per_s": "8.3e+13", "log10_rate_constant_per_s": {"rev-vdW-DF2": [2.7, 4.7, 6.1], "r²SCAN+rVV10": [1.6, 3.8, 5.3], "optB88-vdW": [5.4, 7.0, 8.1], "RPBE": [12.6, 12.9, 13.1], "range": [11.0, 9.1, 7.8], "range_without_RPBE": [3.8, 3.2, 2.8]}}, "backward": {"rev-vdW-DF2_zero_point_change_to_the_top_eV": 0.02, "rev-vdW-DF2_prefactor_over_the_top_at_300_°C_per_s": "3.1e+12", "log10_rate_constant_per_s": {"rev-vdW-DF2": [-12.3, -8.0, -4.9], "r²SCAN+rVV10": [-14.1, -9.5, -6.2], "optB88-vdW": [-11.0, -6.8, -4.0], "RPBE": [-9.1, -5.3, -2.6], "range": [5.0, 4.2, 3.6], "range_without_RPBE": [3.1, 2.7, 2.2]}}}, "in_rev-vdW-DF2": {"apart": {"TaH(NH3)Cp2*": "Ta to 2 N and 4 Ta; C to 3 Ta; H to 1 Ta (×3); C to 1 Ta (×4); C to 2 Ta (×3)", "TaHCp2*": "Ta to 2 N and 4 Ta; C to 1 Ta (×2); C to 2 Ta; C to 3 Ta; H to 1 Ta (×2)", "NH3*": "N to 1 Ta"}, "along_the_path": {"before": {"eV_against_the_top_on_the_structures_mesh": -0.03, "parting_Ta1–N23_Å": 2.46, "bonded": "Ta to 1 N and 4 Ta; C to 1 Ta (×3); H to 1 Ta (×2)"}, "top": {"eV_against_the_top_on_the_structures_mesh": 0.0, "parting_Ta1–N23_Å": 2.77, "bonded": "Ta to 1 N and 4 Ta; C to 2 Ta; C to 1 Ta (×2); H to 1 Ta (×2)"}, "after": {"eV_against_the_top_on_the_structures_mesh": -1.61, "parting_Ta1–N23_Å": 4.44, "bonded": "Ta to 1 N and 4 Ta; C to 2 Ta; C to 1 Ta (×2); H to 1 Ta (×2); N to 1 Ta"}}, "at_the_top": {"bonds_to_the_slab_Å": {"Ta1–N(s)": [2.29], "Ta1–Ta(s)": [2.92, 2.99, 3.26, 3.48], "C4–Ta(s)": [2.29, 2.79], "C6–Ta(s)": [2.28], "C18–Ta(s)": [2.53], "H19–Ta(s)": [2.16], "H22–Ta(s)": [1.98]}, "own_bonds_Å": {"C2–C4": 1.49, "Ta1–C6": 2.48, "C4–C6": 1.56, "Ta1–C8": 2.28, "C6–C8": 1.5, "C2–C10": 1.35, "C8–C10": 1.47, "Ta1–C12": 2.5, "Ta1–C14": 2.49, "C12–C14": 1.44, "Ta1–C16": 2.58, "C14–C16": 1.4, "Ta1–C18": 2.54, "C16–C18": 1.43, "Ta1–C20": 2.56, "C12–C20": 1.4, "C18–C20": 1.44, "Ta1–H22": 1.85}, "bader_charge_e": -0.53, "bader_charges_e": {"Ta1": 1.5, "C2": -0.07, "C4": -0.41, "C6": -0.41, "C8": -0.23, "C10": -0.04, "C12": -0.12, "C14": -0.15, "C16": -0.08, "C18": -0.33, "C20": -0.1, "N23": -1.06}, "work_function_eV": {"clean": 4.27, "with_it": 3.7}, "d_band_centre_of_the_bonded_atoms_when_clean_eV": 0.94, "largest_move_of_a_slab_atom_Å": 0.15, "wavenumbers_cm-1": "123i 63 76 93 114 124 132 150 155 160 189 210 229 238 243 246 256 325 356 463 513 555 562 571 585 692 724 735 770 783 801 807 810 823 833 869 874 894 913 917 935 950 975 990 1000 1030 1041 1049 1076 1082 1101 1124 1156 1211 1226 1251 1322 1325 1370 1407 1435 1465 1534 1559 1581 2724 2893 2995 3009 3066 3114 3128 3141 3147 3160 3274 3411 3470", "structure_Å": "Ta1 0.00 0.00 1.44; C2 3.69 -1.48 1.92; H3 4.77 -1.49 1.77; C4 2.77 -2.39 1.18; H5 3.01 -3.46 1.29; C6 1.35 -2.06 1.75; H7 0.72 -2.92 2.01; C8 1.57 -0.98 2.76; H9 1.10 -1.11 3.75; C10 3.01 -0.71 2.80; H11 3.48 0.01 3.47; C12 -0.61 1.02 3.64; H13 0.21 1.20 4.33; C14 -1.35 -0.21 3.52; H15 -1.21 -1.10 4.12; C16 -2.33 -0.03 2.54; H17 -3.07 -0.77 2.20; C18 -2.15 1.26 1.96; H19 -3.01 1.81 1.50; C20 -1.12 1.93 2.71; H21 -0.80 2.95 2.52; H22 -1.18 -1.38 1.06; N23 1.74 2.05 2.08; H24 1.68 2.54 1.18; H25 2.64 1.57 2.11; H26 1.68 2.72 2.84; Ta(s) 0.49 0.96 -1.27; Ta(s) -1.89 -1.45 -0.78; Ta(s) -2.17 1.91 -0.49; Ta(s) 1.36 -1.79 -0.52; N(s) 1.84 0.14 0.08; Ta(s) 4.13 -2.79 -1.22"}}, "notes": ["Whatever has over nine atoms other than H is in a wider cell than the rest. Each energy is taken against its own cell's clean slab."], "doubts": ["Some of these results are doubtful; see the notes after them."], "notes_on_the_results": {"doubts": ["TaH(NH3)Cp2* has a ring that lies on the slab, and holds its Ta by only one carbon, so it's well on the way to splitting.", "TaHCp2* has a ring that lies on the slab, and holds its Ta by only one carbon, so it's well on the way to splitting."]}, "run_times": ["a search for a fragment's poses with the learned potential PET-MAD (194 atoms): 3,048 s on 16 vCPUs (Intel Xeon).", "a search for a step's saddles with the learned potential PET-MAD, 2 runs (194 atoms): 2,684 to 2,773 s each on 16 vCPUs (AMD EPYC).", "rev-vdW-DF2 search for a saddle and its ends in our DFT code, with the learned potential PET-MAD choosing the steps, 3 runs (194 atoms): 8,437 to 8,754 s each on 16 vCPUs (AMD EPYC, Intel Xeon).", "rev-vdW-DF2 relaxation of a slab in our DFT code (168 atoms): 202 s on 16 vCPUs (Intel Xeon).", "a run of our DFT code that needed more memory, 2 runs (168 to 194 atoms): 312 to 524 s each on 16 vCPUs (AMD EPYC, Intel Xeon).", "rev-vdW-DF2 single point on a slab in our DFT code, with a search for lower electronic states, 2 runs (168 to 194 atoms): 689 to 890 s each on 32 vCPUs (AMD EPYC, Intel Xeon).", "r²SCAN+rVV10 single point on a slab in our DFT code, with a search for lower electronic states, 2 runs (168 to 194 atoms): 708 to 1,000 s each on 16 vCPUs (Intel Xeon).", "optB88-vdW single point on a slab in our DFT code, with a search for lower electronic states, 2 runs (168 to 194 atoms): 269 to 496 s each on 16 vCPUs (AMD EPYC, Intel Xeon).", "RPBE single point on a slab in our DFT code, with a search for lower electronic states, 2 runs (168 to 194 atoms): 319 to 431 s each on 16 vCPUs (Intel Xeon).", "rev-vdW-DF2 single point on a slab in our DFT code, with a search for lower electronic states (168 atoms): 192 s on 16 vCPUs (AMD EPYC).", "searches for saddles and their ends with a learned potential, and not DFT (194 atoms): 50 s on one shared H100.", "rev-vdW-DF2 force constants of an adsorbate by finite differences in our DFT code, 5 runs (194 atoms): 3,423 to 6,320 s each on 16 vCPUs (AMD EPYC, Intel Xeon)."]}